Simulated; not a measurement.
{"formula": "SrCu2(BO3)2", "space_group": "I4/mcm", "property": "band gap", "method": {"name": "HSE06, without phonons or spin–orbit coupling", "program": "dft", "known_error": "In our tests on nine magnetic oxides of copper, HSE06's gap was always wider than the measured one, by 1.4 eV on average."}, "notes": ["HSE06's band edges were sought on its k-mesh, at points where the ground state's bands lie at or near their edges, and where its own levels pointed to a narrower gap. So a place that symmetry doesn't fix is usually taken from those bands, and is only rough.", "Excitations within a partly filled d shell can absorb light far below this gap.", "Coordinates of k are in the reciprocal axes of the conventional cell.", "The remaining notes are on the crystal's structure and ground state.", "A non-collinear magnetic order, of which none was calculated, may be lower.", "r²SCAN can choose the wrong magnetic order, or give one to a crystal that really has none."], "structure": {"cell": {"a": 9.018, "c": 6.652}, "sites": [["Sr", "4a", 0, 0, 0.25], ["Cu", "8h", 0.1146, 0.6146, 0], ["B", "8h", 0.2959, 0.7959, 0], ["O", "8h", 0.4026, 0.9026, 0], ["O", "16k", 0.1461, 0.8276, 0]], "relaxed_in": "r²SCAN", "starting_structure": "a measured one from the Crystallography Open Database"}, "values": {"band_gap_eV": 3.85, "gap_type": "indirect", "valence_top_at": "zone-boundary point k = (0.5, 0, 0.5)", "conduction_bottom_at": "zone-boundary point k = (1, 0, 0)", "least_direct_gap_eV": 3.99, "least_direct_gap_at": "near k = (0.67, 0, 0)", "sizes_of_the_largest_moments_within_atomic_spheres_μB": {"Cu": 0.73}}, "ground_state": {"method": "r²SCAN", "program": "dft", "energy_above_hull_meV_per_atom": 35, "band_gap_eV": 1.48, "magnetic_order": "antiferromagnetic"}, "run_times": {"this_property": ["HSE06 single point with band energies (22 atoms, 45 k-points, bands at 2 k-points, spin-polarised): 1.8 min on 16 vCPUs (AMD EPYC)."]}}